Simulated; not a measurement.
{"formula": "NaAg(CO3)2", "space_group": "R-3", "property": "orbital make-up of the electronic states", "method": {"name": "r²SCAN, with Löwdin's projections of the states", "program": "our DFT code", "known_error": "In our tests on 61 crystals, our DFT code and VASP agreed within 0.05 eV on a centre and 1 point on a share nine times in ten, but another choice of orbitals often changes a share by 10 to 60% of itself, and typically moves a centre by 0.1 eV, or by 0.3 for an early metal's d and 0.7 for a metal's p."}, "notes": ["Our DFT code projects the states on free atoms' orbitals, made orthogonal by Löwdin's method, and our own script averages over energy, so counts and shares are approximate.", "A shell's centre is the mean energy of the middle 80% of its filled states, over all its element's atoms, and its marks are the means around their 10% and 90% points. Its count includes its share of the bonds, so a formally empty shell has one too.", "What a shell has below the lowest energy that is counted, as in the 2s bands of N, O and F, is left out, so its count can be short.", "Energies are from the valence-band top, and states are counted down to −12 eV. A shell may have gaps between its marks, so its centre is a mean and needn't be a level. Weight in a distant band can pull a mark far out, and the centre too.", "The shares of the highest filled and the lowest empty state are means over any states that are degenerate with them. Those within 0.3 eV can differ, since a flatter band nearby can outweigh that state.", "The rest of the states lies in shells that aren't named, such as most elements' outer s, or in no orbital, as between the atoms. Most metals' empty p shells aren't projected on, so their neighbours' counts and shares take in part of that weight.", "The remaining notes are on the crystal's structure and ground state.", "r²SCAN can choose the wrong magnetic order, or give one to a crystal that really has none."], "caution": "The crystal's structure or ground state is in some doubt; see the notes after the results.", "values": {"filled_shells": {"Ag 4d": {"electrons_per_atom": 9.2, "centre_eV": -3.41, "lower_mark_eV": -5.8, "upper_mark_eV": -1.3}, "C 2p": {"electrons_per_atom": 1.4, "centre_eV": -6.29, "lower_mark_eV": -7.1, "upper_mark_eV": -4.4}, "O 2p": {"electrons_per_atom": 4.7, "centre_eV": -3.54, "lower_mark_eV": -7.5, "upper_mark_eV": -0.8}}, "shares_within_0.3_eV_of_the_valence_band_top_percent": {"O 2p": 82, "Ag 4d": 16, "the rest": 1}, "shares_within_0.3_eV_of_the_conduction_band_bottom_percent": {"O 2p": 58, "Ag 4d": 38, "C 2p": 1, "the rest": 3}, "shares_of_the_highest_filled_state_percent": {"O 2p": 80, "Ag 4d": 18, "the rest": 1}, "shares_of_the_lowest_empty_state_percent": {"O 2p": 53, "Ag 4d": 42, "C 2p": 1, "the rest": 4}, "other_spins_edge_below_the_valence_band_top_eV": 0.14, "other_spins_edge_above_the_conduction_band_bottom_eV": 4.9, "top_and_bottom_have_opposite_spins": true}, "structure": {"cell": {"a": 4.87, "c": 16.443}, "sites": [["Na", "3a", 0, 0, 0], ["Ag", "3b", 0, 0, 0.5], ["C", "6c", 0, 0, 0.2417], ["O", "18f", 0.0027, 0.2644, 0.243]], "relaxed_in": "r²SCAN", "starting_structure": "a calculated one from the Alexandria database"}, "ground_state": {"method": "r²SCAN", "program": "our DFT code", "energy_above_hull_meV_per_atom": 29, "magnetic_order": "ferromagnetic", "kind_of_order_is_decided_in_this_method": false}, "notes_on_the_results": {"notes": ["The remaining notes are on the crystal's structure and ground state.", "The magnetic order is undecided, since the lowest states are too close to rank with confidence.", "Without a U, the gap in r²SCAN of a compound with moments on an open d shell can be several times too narrow."]}, "run_times": {"this_property": ["Our DFT code, r²SCAN single point with density of states (10 atoms, 7×7×7 k-mesh, 14×14×14 k-mesh for the density of states, spin-polarised): 29 s on 16 vCPUs (Intel Xeon)."]}}